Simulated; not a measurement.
{"formula": "ScMn2Si2", "space_group": "I4/mmm", "property": "Bader charges", "method": {"name": "r²SCAN, with Bader's analysis of the density", "program": "our DFT code", "known_error": "In our tests on over 100 crystals, our DFT code's and VASP's mean charges of an element differed by 0.01 e in the median, and by about 0.3 e at most, in perchlorates, where our DFT code's match a calculation with all the electrons."}, "notes": ["A Bader charge is not an oxidation state: in a salt it's usually smaller, and in an alloy it also counts how the atoms share the space.", "Our own script averages the atoms' charges, and gives any maximum of the density on a bond between two like atoms of a non-metal or metalloid to those atoms.", "Electrons between the atoms, as in an electride, count as an atom's unless the density has a maximum there.", "The remaining notes are on the crystal's structure and ground state.", "r²SCAN can give a metal moments that are too large, or that the real one lacks, and can choose the wrong order."], "structure": {"cell": {"a": 3.761, "c": 10.376}, "sites": [["Sc", "2a", 0, 0, 0], ["Mn", "4d", 0, 0.5, 0.25], ["Si", "4e", 0, 0, 0.387]], "relaxed_in": "r²SCAN", "starting_structure": "a calculated one from the Open Quantum Materials Database"}, "values": {"mean_charges_e": {"Sc": 1.6, "Mn": 0.12, "Si": -0.92}, "mean_basin_volumes_Å3": {"Sc": 11.1, "Mn": 12.8, "Si": 18.3}}, "ground_state": {"method": "r²SCAN", "program": "our DFT code", "energy_above_hull_meV_per_atom": 0, "magnetic_order": "antiferromagnetic"}, "run_times": {"this_property": ["Our DFT code, r²SCAN single point with Bader charges (10 atoms, 588 k-points, spin-polarised): 39 s on 4 vCPUs (AMD EPYC)."]}}